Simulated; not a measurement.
{"formula": "In2Te3", "space_group": "C2/m", "property": "band gap", "method": {"name": "HSE06, without phonons or spin–orbit coupling, but for the values that name the coupling", "program": "dft", "known_error": "In our tests on 27 semiconductors to which it gave under 1 eV, HSE06 missed the measured gap by 0.2 eV on average."}, "notes": ["HSE06's band edges were sought on its k-mesh, at points where the ground state's bands lie at or near their edges, and where its own levels pointed to a narrower gap. So a place that symmetry doesn't fix is usually taken from those bands, and is only rough.", "The change that spin–orbit coupling makes to the gap is from HSE06 made self-consistent with it.", "Coordinates of k are in the reciprocal axes of the conventional cell."], "caution": "Some of these results are doubtful; see the notes after them.", "structure": {"cell": {"a": 7.325, "b": 12.788, "c": 7.394, "beta": 110.22}, "sites": [["In", "2a", 0, 0, 0], ["In", "2d", 0, 0.5, 0.5], ["In", "4g", 0, 0.3558, 0], ["Te", "4i", 0.2338, 0, 0.7293], ["Te", "8j", 0.2386, 0.3363, 0.7644]], "relaxed_in": "r²SCAN+rVV10", "starting_structure": "a calculated one from the Alexandria database"}, "values": {"band_gap_eV": 0.07, "gap_type": "indirect", "valence_top_at": "zone-boundary point k = (0, 1, 0)", "conduction_bottom_at": "near k = (0.62, 0, −0.49)", "least_direct_gap_eV": 0.27, "least_direct_gap_at": "near k = (0.62, 0, −0.49)", "band_gap_with_spin_orbit_eV": 0.09, "least_direct_gap_with_spin_orbit_eV": 0.18}, "measured": ["Measured on In2Te3 (α, F-43m): band gap 1.1 eV (298 K).", "Measured on In2Te3 (α, F-43m): band gap 1.2 eV (0 K).", "Measured on In2Te3 (F-43m): band gap 1.2 eV.", "Measured on In2Te3 (F-43m): smallest direct gap 1.14 eV (298 K)."], "ground_state": {"method": "r²SCAN+rVV10", "program": "dft", "energy_above_hull_meV_per_atom": 76, "band_gap_eV": 0.0, "band_gap_with_spin_orbit_eV": 0.0, "magnetic_order": "none"}, "notes_on_the_results": {"notes": ["In so narrow a gap the coupling may have inverted the bands, which this calculation doesn't check.", "The remaining notes are on the crystal's structure and ground state.", "The crystal lies 76 meV per atom above another structure of this formula, one from our own calculations in space group Cc.", "The ground state's bands, in r²SCAN+rVV10, touch or overlap only slightly, and that functional can close a real gap.", "Spin–orbit coupling takes the ground state's density of states at the Fermi level from 0.14 to 0.19 per eV per atom."]}, "run_times": {"this_property": ["HSE06 single point with band energies, 11 runs (10 atoms): from 20 s (18 k-points, bands at 9 k-points) to 88 s (60 k-points, bands at 15 k-points) on 16 vCPUs (Intel Xeon), summing to 9.3 min.", "HSE06+SOC single point with band energies, 3 runs (10 atoms, 36 k-points): from 5.9 min (bands at 3 k-points) to 7.1 min (bands at 15 k-points) on 32 vCPUs (Intel Xeon), summing to 19 min.", "Together these used 13 vCPU-hours."]}}